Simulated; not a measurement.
{"material": "amorphous Sc₀.₈Si₀.₂O₁.₆ on monolayer WS₂", "family": "amorphous insulators on monolayer channels", "design": {"channel": "WS2", "host": "Sc", "guest": "Si", "share": 0.2, "nitrogen": 0}, "what": "one cell of amorphous Sc₀.₈Si₀.₂O₁.₆", "formula": "Sc32O64Si8", "method": "Quenched from the melt with the learned potential PET-MAD, which also gave the vibrations, and relaxed with its cell in r²SCAN (our DFT code). The gap with vibrations is from one snapshot, so its difference from the gap at rest is noisy. A gap is at Γ. It passes over one filled level for every 20 anions, and up to as many empty ones that are spread over fewer than ten atoms. Our DFT code is version 0.2.0, and VASP is version 6.6.1, in our patched build r10. PET-MAD gives forces in two ways, as the gradient of its energy and by a quicker direct prediction, which needn't agree with it. This cell was quenched with the gradient, and the glasses in the method's own check against measurements with the direct forces. The optical permittivity is from r²SCAN in VASP.", "check_against_measurements": {"summary": "This method failed its check, against 20 barriers for holes by photoemission on MoS₂ and WS₂ of one or more layers. A change of insulator was 1.31 eV off (root mean square), where 0.5 was allowed and predicting no change gives 1.28. The values were 1.0 eV off, and the worst, one each of TiO₂ and ZnO, 2.5 eV. Three changes of channel on silica were 0.95 eV off, against 0.57. Six conduction edges by internal photoemission were from 0.4 eV too low to 1.4 eV too high. These figures are from before hydrogen was tethered to the anions in the melt. The channel's gap, which the barrier for electrons subtracts, is unchecked, as are the density, the permittivity and the bonds.", "properties": {}}, "caveats": ["By our own rule, a cell is partly crystallised if its cations' strongest Bragg peak is over half a perfect crystal's. Glassy ones have 0.15 to 0.4 of it, and some lie between.", "The hybrid's gaps of these glasses can miss those of real films by about 2 eV either way. Silica's is 9.9 eV against a measured 8.9 (Afanas'ev and Stesmans, 2000)."], "quench_ps": 14.1, "partly_crystallised": false, "density_g_cm3": 3.262, "optical_permittivity_zz": 3.581, "gap_ev": {"r2scan": 4.198, "hse06": 5.348, "dielectric_dependent_pbe0": 6.388, "dielectric_dependent_pbe0_with_vibrations": 5.8}, "cations": {"Sc": {"anions_around": 5.656, "median_bond_angstrom": 2.102}, "Si": {"anions_around": 4.0, "median_bond_angstrom": 1.629}}, "largest_force_left_ev_angstrom": 0.033, "structure_from_learned_potential": {"lattice_angstrom": [[11.127, 0.0, 0.0], [0.0, 11.127, 0.0], [0.0, 0.0, 11.127]], "sites_fractional": [["O", 0.7533, 0.1813, 0.7837], ["Sc", 0.8427, 0.2858, 0.433], ["Sc", 0.2135, 0.2894, 0.4692], ["O", 0.2237, 0.4098, 0.6114], ["Sc", 0.3802, 0.9335, 0.5487], ["O", 0.9494, 0.8007, 0.5913], ["O", 0.9079, 0.5749, 0.3237], ["Sc", 0.1065, 0.2577, 0.9668], ["O", 0.1474, 0.8398, 0.8213], ["O", 0.7494, 0.649, 0.4919], ["Sc", 0.9094, 0.924, 0.2728], ["O", 0.6993, 0.764, 0.9697], ["O", 0.1399, 0.2737, 0.1532], ["O", 0.1936, 0.9969, 0.5589], ["Si", 0.0328, 0.3708, 0.1839], ["Sc", 0.9489, 0.6729, 0.4682], ["O", 0.419, 0.4914, 0.7633], ["O", 0.5079, 0.5054, 0.5097], ["Sc", 0.514, 0.3459, 0.4167], ["O", 0.9543, 0.3239, 0.2961], ["O", 0.6037, 0.5296, 0.9559], ["Sc", 0.4713, 0.7716, 0.3195], ["O", 0.3537, 0.8017, 0.9143], ["Si", 0.8124, 0.1319, 0.0937], ["O", 0.8038, 0.0759, 0.2273], ["O", 0.2841, 0.631, 0.5326], ["O", 0.2793, 0.3151, 0.937], ["O", 0.4103, 0.3681, 0.2561], ["O", 0.5322, 0.766, 0.5084], ["O", 0.3809, 0.1378, 0.1703], ["Sc", 0.8848, 0.0763, 0.8661], ["Sc", 0.2828, 0.5036, 0.2313], ["Sc", 0.6121, 0.1777, 0.9371], ["O", 0.4889, 0.055, 0.9647], ["O", 0.7633, 0.1321, 0.507], ["O", 0.1025, 0.5014, 0.1876], ["O", 0.1297, 0.7442, 0.0915], ["Sc", 0.1955, 0.8307, 0.2777], ["O", 0.5103, 0.2962, 0.0504], ["Sc", 0.6031, 0.6527, 0.0909], ["Si", 0.4711, 0.252, 0.1859], ["O", 0.5821, 0.6345, 0.2698], ["O", 0.0544, 0.5649, 0.5502], ["O", 0.0693, 0.1872, 0.5467], ["O", 0.3602, 0.7991, 0.6792], ["Sc", 0.4292, 0.6244, 0.6288], ["Sc", 0.3481, 0.1448, 0.8791], ["O", 0.5429, 0.9375, 0.2728], ["Si", 0.8428, 0.7919, 0.9833], ["Sc", 0.6766, 0.4744, 0.5729], ["Sc", 0.9824, 0.82, 0.7601], ["O", 0.7755, 0.9037, 0.3939], ["Sc", 0.3158, 0.7201, 0.0648], ["Sc", 0.7142, 0.6173, 0.8438], ["O", 0.5002, 0.222, 0.7945], ["Sc", 0.8534, 0.9549, 0.5512], ["O", 0.7407, 0.0498, 0.9923], ["O", 0.9452, 0.1392, 0.0324], ["Sc", 0.1368, 0.0986, 0.7085], ["Si", 0.663, 0.7435, 0.572], ["O", 0.8873, 0.694, 0.8782], ["O", 0.7405, 0.2588, 0.0712], ["O", 0.6327, 0.639, 0.6821], ["O", 0.3287, 0.8751, 0.3913], ["Sc", 0.99, 0.6518, 0.1867], ["Sc", 0.7879, 0.4228, 0.0218], ["O", 0.5304, 0.0401, 0.5305], ["O", 0.2807, 0.9197, 0.1321], ["Sc", 0.8718, 0.3201, 0.7432], ["O", 0.7693, 0.5587, 0.131], ["O", 0.7201, 0.8581, 0.6378], ["Sc", 0.2038, 0.1035, 0.1786], ["Sc", 0.6473, 0.0414, 0.3666], ["Si", 0.294, 0.8553, 0.7964], ["Sc", 0.1126, 0.9111, 0.0207], ["Sc", 0.6226, 0.1511, 0.6401], ["Sc", 0.4569, 0.963, 0.114], ["O", 0.1804, 0.088, 0.9762], ["O", 0.8003, 0.4518, 0.8387], ["O", 0.0289, 0.7693, 0.3257], ["O", 0.1877, 0.1291, 0.3594], ["Sc", 0.7349, 0.5572, 0.3128], ["O", 0.9643, 0.3832, 0.0523], ["O", 0.071, 0.9712, 0.189], ["Sc", 0.3905, 0.333, 0.6731], ["O", 0.4795, 0.7797, 0.1188], ["O", 0.0076, 0.22, 0.8114], ["O", 0.9566, 0.9995, 0.7158], ["O", 0.8771, 0.7904, 0.1255], ["Sc", 0.4217, 0.433, 0.9397], ["O", 0.381, 0.264, 0.4998], ["O", 0.844, 0.3819, 0.5832], ["O", 0.3585, 0.5449, 0.0616], ["O", 0.5717, 0.2092, 0.2863], ["Si", 0.1075, 0.0687, 0.4649], ["O", 0.3051, 0.9987, 0.7714], ["O", 0.265, 0.2115, 0.7251], ["Si", 0.1899, 0.5242, 0.5261], ["O", 0.9888, 0.0002, 0.4236], ["O", 0.5923, 0.3145, 0.5948], ["O", 0.3048, 0.6806, 0.2572], ["O", 0.9284, 0.9033, 0.9323], ["O", 0.7028, 0.4013, 0.3958], ["O", 0.2056, 0.4538, 0.3937]]}, "structure_after_r2scan": {"lattice_angstrom": [[10.893, 0.009, 0.208], [0.009, 11.16, 0.138], [0.208, 0.138, 11.257]], "sites_fractional": [["O", 0.7473, 0.181, 0.7819], ["Sc", 0.8417, 0.289, 0.4348], ["Sc", 0.2105, 0.2949, 0.4566], ["O", 0.2105, 0.4064, 0.6044], ["Sc", 0.3843, 0.9305, 0.5488], ["O", 0.9533, 0.7917, 0.5934], ["O", 0.9023, 0.5816, 0.3136], ["Sc", 0.1007, 0.2547, 0.9691], ["O", 0.1522, 0.8727, 0.821], ["O", 0.7419, 0.6453, 0.4885], ["Sc", 0.913, 0.9207, 0.2742], ["O", 0.6988, 0.7484, 0.9682], ["O", 0.1358, 0.2654, 0.1533], ["O", 0.1979, 0.9989, 0.5614], ["Si", 0.038, 0.3719, 0.1835], ["Sc", 0.9394, 0.6724, 0.4617], ["O", 0.3966, 0.5001, 0.7658], ["O", 0.4887, 0.4918, 0.5261], ["Sc", 0.5089, 0.3396, 0.4209], ["O", 0.961, 0.3316, 0.3028], ["O", 0.61, 0.5186, 0.9424], ["Sc", 0.4725, 0.7737, 0.314], ["O", 0.3606, 0.826, 0.9189], ["Si", 0.8125, 0.1234, 0.0908], ["O", 0.8047, 0.0708, 0.2256], ["O", 0.2639, 0.6383, 0.5475], ["O", 0.2725, 0.3211, 0.9512], ["O", 0.4029, 0.3588, 0.265], ["O", 0.5267, 0.7633, 0.5079], ["O", 0.3943, 0.1344, 0.1703], ["Sc", 0.8772, 0.0704, 0.8615], ["Sc", 0.2959, 0.5107, 0.2304], ["Sc", 0.6129, 0.1925, 0.9371], ["O", 0.4918, 0.0659, 0.9553], ["O", 0.7693, 0.1282, 0.503], ["O", 0.1146, 0.4995, 0.1825], ["O", 0.1319, 0.7532, 0.0768], ["Sc", 0.1998, 0.8405, 0.285], ["O", 0.5198, 0.3057, 0.062], ["Sc", 0.5814, 0.6287, 0.0876], ["Si", 0.4769, 0.2517, 0.1922], ["O", 0.5599, 0.6188, 0.2725], ["O", 0.0359, 0.5523, 0.5376], ["O", 0.0694, 0.1863, 0.5453], ["O", 0.3601, 0.8019, 0.6865], ["Sc", 0.4149, 0.6271, 0.6342], ["Sc", 0.3473, 0.1562, 0.8833], ["O", 0.5511, 0.9376, 0.2669], ["Si", 0.843, 0.7815, 0.9823], ["Sc", 0.6652, 0.4681, 0.5758], ["Sc", 0.991, 0.8194, 0.7584], ["O", 0.779, 0.8975, 0.3976], ["Sc", 0.3194, 0.7323, 0.0645], ["Sc", 0.7205, 0.6149, 0.8374], ["O", 0.488, 0.2723, 0.8247], ["Sc", 0.8578, 0.9449, 0.5522], ["O", 0.7331, 0.0476, 0.9966], ["O", 0.9491, 0.1218, 0.027], ["Sc", 0.142, 0.0993, 0.7085], ["Si", 0.6566, 0.7382, 0.5721], ["O", 0.8977, 0.6896, 0.8773], ["O", 0.7495, 0.2542, 0.0656], ["O", 0.626, 0.6314, 0.6809], ["O", 0.3315, 0.8745, 0.395], ["Sc", 0.005, 0.6559, 0.1848], ["Sc", 0.7869, 0.4217, 0.0195], ["O", 0.5365, 0.036, 0.5253], ["O", 0.2926, 0.9216, 0.1399], ["Sc", 0.8767, 0.3187, 0.7415], ["O", 0.7475, 0.5441, 0.1328], ["O", 0.715, 0.85, 0.6363], ["Sc", 0.213, 0.1024, 0.1779], ["Sc", 0.6495, 0.0381, 0.3635], ["Si", 0.3044, 0.8744, 0.799], ["Sc", 0.1025, 0.9228, 0.0188], ["Sc", 0.6345, 0.1405, 0.6298], ["Sc", 0.4719, 0.9634, 0.105], ["O", 0.1891, 0.0888, 0.981], ["O", 0.815, 0.4499, 0.8374], ["O", 0.0299, 0.7694, 0.3224], ["O", 0.1939, 0.1287, 0.358], ["Sc", 0.7257, 0.5575, 0.3102], ["O", 0.9667, 0.384, 0.0568], ["O", 0.0748, 0.9732, 0.1899], ["Sc", 0.3811, 0.3435, 0.6717], ["O", 0.489, 0.7814, 0.1188], ["O", 0.0052, 0.2093, 0.8128], ["O", 0.9483, 0.9945, 0.7109], ["O", 0.8788, 0.7818, 0.1218], ["Sc", 0.4248, 0.4272, 0.9322], ["O", 0.3714, 0.2577, 0.5056], ["O", 0.8335, 0.3757, 0.5852], ["O", 0.3882, 0.558, 0.0653], ["O", 0.5768, 0.2105, 0.2922], ["Si", 0.1122, 0.0688, 0.4665], ["O", 0.329, 0.0133, 0.7593], ["O", 0.2564, 0.2226, 0.7393], ["Si", 0.1799, 0.5257, 0.5248], ["O", 0.9979, 0.9932, 0.4243], ["O", 0.5836, 0.3009, 0.5961], ["O", 0.2989, 0.689, 0.2536], ["O", 0.9231, 0.8986, 0.9282], ["O", 0.6971, 0.4026, 0.4017], ["O", 0.2148, 0.4675, 0.3926]]}, "run_times": ["r²SCAN and HSE06 on the channel in our DFT code, 2 runs (3 to 12 atoms): 22 to 28 s each on 16 vCPUs (AMD EPYC, Intel Xeon).", "melt and quench of the film with PET-MAD, 16 runs (129 atoms): 1,829 to 2,538 s each on 4 vCPUs (AMD EPYC).", "relaxation of the sheet on the film with PET-MAD and D3, 16 runs (165 atoms): 393 to 1,036 s each on 4 vCPUs (AMD EPYC).", "r²SCAN+rVV10 relaxation of the stack in our DFT code, 16 runs (165 atoms): 64 to 180 s each on 16 vCPUs (AMD EPYC, Intel Xeon).", "melt, quench and vibrations of the glass with PET-MAD, on its energy's gradient, 6 runs (104 atoms): 3,682 to 3,884 s each on 4 vCPUs (AMD EPYC).", "r²SCAN relaxation of the glass in our DFT code, 6 runs (104 atoms): 75 to 709 s each on 16 vCPUs (AMD EPYC, Intel Xeon).", "levels of the glass in our DFT code, once with HSE06 and twice with dielectric-dependent PBE0, 6 runs (104 atoms): 273 to 577 s each on 16 vCPUs (AMD EPYC, Intel Xeon)."]}